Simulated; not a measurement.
{"material": "amorphous Si₅₁B₃₂Al₁₇ oxynitride with 9% N", "family": "silicate glasses and oxynitrides", "design": {"base": "Si", "second": "Al", "second_percent": 17, "third": "B", "third_percent": 32, "fourth": null, "fourth_percent": 0, "nitrogen": 9}, "nominal_atomic_percent": {"Al": 6.34, "B": 11.94, "N": 5.64, "O": 57.04, "Si": 19.03}, "method": "One cell of this glass, which learned potentials quenched from the melt and DFT then relaxed. One cell's values scatter about the glass's. Springs kept the hot anions from pairing. So fast a quench leaves more disorder than a real glass has, and the composition may really crystallise or unmix. VASP then calculated the cells in r²SCAN+rVV10 at one k-point, without spin. A cell counts as relaxed if no force is over 0.15 eV/Å. A learned potential proposes how the ions follow a strain or a field, and directions in which it slides are pinned. That can leave one cell's modulus a fifth too high. The moduli are Voigt's averages, an upper bound. Neighbours are counted within 1.32 times the cation's usual distance to its three nearest anions, and their means are over the cations. The mean bond length averages each kind of bond's median. The formation energy is from the elements' crystals and molecules, whose runs had their own cutoff and k-meshes, with no correction. The electrons' responses are plain r²SCAN's. The spectrum is of independent electrons on a finer mesh, with the empty bands raised by HSE06's shift. Tauc's line is fitted where α is 30,000 to 200,000 per cm, and no gap is given where it ends well below the cells' lowest transitions. The index is at 633 nm, from ε∞ in a finite field, with that spectrum's dispersion.", "check_against_measurements": {"summary": "Against measurements on dense films and bulk glasses of oxides and oxynitrides, this method's mean error, and its root-mean-square error in a change, were: density 1% low and 5% (45 cases); Young's modulus 18% low and 21% (29 cases); index 1% high and 3% (34 cases); dielectric constant κ 3% low and 37% (76 cases); Tauc gap 13% low and 23% (31 cases, and 1 with no value). Over amorphous materials of all sorts, they were 1% high and 2% for 50 bond lengths, and 1% high and 13% for 53 coordination numbers. No formation energy or thermal conductivity was compared.", "properties": {"density": {"bar": "met", "least_change_taken_as_resolved": "12%"}, "Young's modulus": {"bar": "missed, with an error in a change of 21% (23% among films), against a bar of 11% and 64% for predicting no change", "least_change_taken_as_resolved": "26%"}, "refractive index": {"bar": "missed, with an error in a change of 4.1% among films, against a bar of 3.5% and 19% for predicting no change", "least_change_taken_as_resolved": "7%"}, "dielectric constant κ": {"bar": "missed, with an error in a change of 37% (45% among films), against a bar of 15% and 90% for predicting no change", "least_change_taken_as_resolved": "57%"}, "Tauc gap": {"bar": "missed, with an error in a change of 23%, against a bar of 9% and 39% for predicting no change", "least_change_taken_as_resolved": "26%"}, "mean bond length": {"bar": "missed, with an error in a change of 2.7% among films, against a bar of 2% and 22% for predicting no change", "least_change_taken_as_resolved": "4%"}, "mean coordination number": {"bar": "missed, with an error in a change of 13% (15% among films), against a bar of 10% and 69% for predicting no change", "least_change_taken_as_resolved": "17%"}}}, "caution": "Some of these results are doubtful; see the notes after them.", "atoms_in_the_cell": {"Al": 6, "B": 12, "N": 6, "O": 56, "Si": 19}, "density_g_per_cm3": 2.279, "youngs_modulus_gpa": 60.464, "mean_coordination": 3.622, "mean_bond_length_angstrom": 1.586, "formation_energy_ev_per_atom": -2.633, "static_dielectric_constant": 4.314, "refractive_index": 1.534, "tauc_gap_ev": 5.98, "bulk_modulus_gpa": 37.892, "shear_modulus_gpa": 24.498, "electronic_dielectric_constant": 2.321, "hse06_gap_between_levels_at_gamma_ev": 5.486, "failures": [], "structure_from_the_learned_potential": {"cubic_cell_side_angstrom": 10.986, "positions_angstrom": {"Al": [[2.017, 9.945, 7.586], [10.54, 4.775, 5.496], [10.917, 7.487, 1.491], [7.116, 5.208, 2.978], [4.707, 10.246, 7.397], [3.907, 4.164, 3.162]], "B": [[7.463, 2.107, 4.776], [9.982, 7.103, 6.971], [5.515, 0.997, 5.521], [8.599, 4.638, 0.636], [3.343, 6.721, 1.422], [5.421, 2.776, 2.177], [3.857, 10.798, 9.432], [9.244, 2.26, 0.754], [2.041, 10.701, 3.523], [6.547, 7.158, 6.265], [1.639, 5.54, 1.997], [8.336, 6.501, 5.148]], "N": [[10.188, 2.413, 1.865], [0.421, 5.812, 1.662], [8.793, 3.412, 10.919], [3.003, 5.493, 2.215], [1.312, 9.423, 3.488], [4.944, 9.907, 9.2]], "O": [[3.248, 0.154, 8.175], [7.158, 4.242, 8.826], [3.57, 4.109, 10.05], [7.75, 2.283, 6.094], [9.704, 3.977, 6.751], [9.974, 8.261, 2.715], [1.584, 5.002, 8.592], [8.6, 1.076, 0.561], [9.646, 6.46, 5.725], [5.77, 5.313, 0.167], [9.026, 7.817, 7.56], [4.098, 2.648, 2.272], [10.208, 1.465, 6.155], [6.938, 6.162, 7.103], [0.229, 6.936, 7.472], [6.322, 1.971, 1.554], [3.392, 9.226, 6.667], [9.241, 10.345, 7.206], [7.45, 9.44, 8.902], [8.575, 4.521, 2.075], [6.321, 1.436, 4.473], [6.718, 6.664, 2.144], [0.635, 8.553, 0.37], [3.616, 6.642, 0.076], [6.726, 1.902, 9.957], [3.095, 3.305, 7.441], [2.883, 6.705, 7.0], [5.461, 4.059, 6.806], [3.394, 10.324, 3.52], [3.344, 0.415, 10.533], [9.94, 10.187, 4.657], [3.273, 7.977, 1.975], [8.857, 2.204, 8.44], [1.567, 8.92, 8.881], [5.748, 10.831, 6.18], [0.831, 10.418, 6.484], [7.477, 7.556, 5.346], [0.748, 0.024, 10.06], [1.434, 0.953, 3.441], [8.242, 2.606, 3.766], [1.732, 2.402, 9.51], [1.172, 5.119, 5.899], [10.517, 10.798, 2.135], [9.945, 9.243, 9.561], [8.254, 5.869, 0.144], [1.492, 1.509, 1.011], [5.3, 7.687, 6.306], [4.451, 1.772, 5.902], [3.7, 4.106, 4.867], [6.544, 10.522, 0.271], [4.982, 5.828, 8.778], [3.336, 7.702, 4.533], [6.445, 7.926, 10.754], [7.988, 5.424, 4.449], [5.802, 4.04, 2.843], [10.502, 4.069, 3.958]], "Si": [[9.454, 3.382, 3.024], [3.704, 7.731, 6.096], [1.852, 1.119, 10.495], [6.968, 1.084, 0.364], [7.881, 2.959, 9.478], [1.49, 5.902, 7.239], [2.876, 8.728, 3.362], [9.169, 2.49, 6.87], [8.932, 9.247, 8.332], [2.492, 3.683, 8.889], [6.317, 9.421, 10.069], [4.136, 3.332, 6.198], [4.421, 5.466, 10.263], [10.61, 9.627, 3.277], [6.784, 6.555, 0.546], [0.398, 1.185, 2.145], [6.102, 5.033, 7.901], [10.327, 10.834, 6.105], [0.514, 9.386, 10.0]]}}, "structure_relaxed_by_dft": {"cubic_cell_side_angstrom": 10.956, "positions_angstrom": {"Al": [[2.008, 9.944, 7.565], [10.516, 4.779, 5.487], [10.851, 7.429, 1.466], [7.096, 5.186, 2.975], [4.695, 10.196, 7.372], [3.876, 4.156, 3.142]], "B": [[7.438, 2.108, 4.758], [9.963, 7.095, 6.957], [5.494, 0.986, 5.494], [8.602, 4.635, 0.626], [3.334, 6.705, 1.401], [5.397, 2.756, 2.184], [3.849, 10.767, 9.412], [9.223, 2.245, 0.755], [2.029, 10.666, 3.546], [6.539, 7.17, 6.246], [1.618, 5.5, 1.947], [8.323, 6.506, 5.127]], "N": [[10.17, 2.401, 1.868], [0.399, 5.757, 1.597], [8.785, 3.404, 10.889], [2.981, 5.476, 2.183], [1.306, 9.377, 3.511], [4.916, 9.854, 9.175]], "O": [[3.248, 0.164, 8.149], [7.16, 4.227, 8.78], [3.596, 4.078, 10.017], [7.717, 2.281, 6.082], [9.662, 3.986, 6.733], [9.933, 8.208, 2.705], [1.587, 5.001, 8.599], [8.576, 1.062, 0.564], [9.637, 6.462, 5.702], [5.776, 5.283, 0.163], [8.997, 7.8, 7.546], [4.07, 2.625, 2.275], [10.176, 1.476, 6.113], [6.926, 6.15, 7.06], [0.238, 6.933, 7.467], [6.308, 1.967, 1.56], [3.36, 9.215, 6.634], [9.196, 10.333, 7.176], [7.425, 9.427, 8.881], [8.557, 4.512, 2.068], [6.298, 1.436, 4.447], [6.705, 6.644, 2.141], [0.625, 8.507, 0.376], [3.619, 6.626, 0.056], [6.712, 1.899, 9.931], [3.073, 3.293, 7.425], [2.892, 6.688, 6.991], [5.437, 4.05, 6.77], [3.39, 10.297, 3.524], [3.343, 0.417, 10.515], [9.897, 10.157, 4.632], [3.265, 7.961, 1.961], [8.857, 2.187, 8.421], [1.575, 8.912, 8.862], [5.737, 10.792, 6.159], [0.812, 10.39, 6.466], [7.466, 7.567, 5.322], [0.742, 0.025, 10.065], [1.406, 0.942, 3.476], [8.221, 2.622, 3.759], [1.716, 2.401, 9.509], [1.174, 5.101, 5.909], [10.505, 10.743, 2.118], [9.92, 9.227, 9.529], [8.256, 5.871, 0.139], [1.505, 1.499, 1.04], [5.297, 7.719, 6.328], [4.425, 1.759, 5.877], [3.662, 4.091, 4.846], [6.505, 10.49, 0.278], [4.987, 5.82, 8.743], [3.355, 7.671, 4.517], [6.426, 7.898, 10.716], [7.96, 5.422, 4.445], [5.77, 4.033, 2.844], [10.491, 4.07, 3.951]], "Si": [[9.441, 3.382, 3.017], [3.702, 7.722, 6.086], [1.851, 1.116, 10.49], [6.945, 1.076, 0.37], [7.875, 2.951, 9.454], [1.495, 5.895, 7.242], [2.874, 8.703, 3.354], [9.14, 2.492, 6.849], [8.901, 9.235, 8.305], [2.488, 3.67, 8.879], [6.292, 9.392, 10.044], [4.106, 3.318, 6.176], [4.431, 5.446, 10.226], [10.575, 9.574, 3.265], [6.778, 6.537, 0.543], [0.398, 1.17, 2.159], [6.099, 5.016, 7.86], [10.285, 10.814, 6.073], [0.514, 9.357, 9.984]]}}, "notes_on_the_results": {"known_limit": "Over the 6 cells of amorphous Si₅₁B₃₂Al₁₇ oxynitride with 9% N, 5 of the 72 B atoms have only two neighbours. The learned potential's fast quench often leaves such atoms, so boron's coordination here, and the properties that depend on it, needn't be a real glass's."}, "run_times": ["melt and quench on the learned potential PET-MAD-S 1.6 (with VASP's single points, to correct its pressure), 6 runs (99 to 102 atoms): 7,510 to 9,007 s each on 4 vCPUs (AMD EPYC).", "r²SCAN+rVV10 relaxation in VASP, 6 runs (99 to 102 atoms): 261 to 1,174 s each on 16 vCPUs (AMD EPYC, Intel Xeon).", "r²SCAN response to a field in VASP, 4 runs (99 to 102 atoms): 1,263 to 1,694 s each on 16 vCPUs (AMD EPYC).", "r²SCAN+rVV10 force constants in VASP, 4 runs (99 to 102 atoms): 577 to 804 s each on 16 vCPUs (AMD EPYC).", "r²SCAN+rVV10 elastic constants in VASP, 6 runs (99 to 102 atoms): 670 to 1,300 s each on 16 vCPUs (AMD EPYC).", "HSE06 levels in VASP, 4 runs (99 to 102 atoms): 113 to 207 s each on 16 vCPUs (AMD EPYC, Intel Xeon).", "r²SCAN optical spectrum in VASP, 4 runs (99 to 102 atoms): 429 to 822 s each on 16 vCPUs (AMD EPYC, Intel Xeon).", "r²SCAN response to a field in VASP (again, by damped steps, as the Born charges had missed their sum rule) (99 atoms): 1,649 s on 16 vCPUs (AMD EPYC)."]}